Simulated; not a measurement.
{"material": "amorphous SiO₂/largely crystalline HfO₂ with an oxide layer of 75% Zr and 25% La", "family": "dipole layers between amorphous silica and largely crystalline hafnia", "design": {"dopant": "La", "codopant": "Zr", "share": 75}, "added_cations_1e14_per_cm2": {"La": 1.81, "Zr": 5.44}, "method": "Learned potentials made this structure. NEP89 quenched the two films, and PET-MAD relaxed them, and then, with every mass set to 25 u, melted the middle of the stack at 5000 K, held it at 3200 K for 4.5 ps, cooled it to 1400 K in 9 ps and then to 100 K, and relaxed it. r²SCAN at 500 eV (PAW, Γ point, dipole correction) then relaxed it for up to 12 steps, towards 0.12 eV/Å. Atoms tagged 0 stayed where the potentials put them, and those tagged 2 moved as one body. The undoped stacks' and crystalline oxides' values were calculated beforehand in the DFT code, with the same PAW files. A threshold shift is the vacuum step of a blank, which is the same stack with a layer of HfO₂, less this stack's.", "check_against_measurements": "This method missed its check: for six elements, differences between mean shifts were 0.32 V off, where 0.25 was allowed and predicting no change gives 0.44. That supports a large change's direction, and not its size. The other quantities are unchecked. No measured shift was compared for Zr.", "limits": "There is no silicon channel, gate metal or fixed charge, and the layer was put at the interface by hand. The potentials have no explicit long-range electrostatics. PET-MAD's energies favour large dipoles more than r²SCAN's do, so it probably exaggerates differences between layers. The slab's free faces can set its gap. The melt's height is fixed by an assumed volume for each oxide, which the added thickness mostly repeats.", "note": "This is one small glass. Its step scatters from glass to glass by 0.6 to 1.2 V, depending on the layer, so only the mean of many is a prediction. A state's shares are as the DFT code divides it among the atoms, and another division would give other shares.", "zero_of_the_shifts": "The blank only adds HfO₂ to HfO₂, which should shift nothing, yet its vacuum step lies 0.26 ± 0.05 V from that of the stack with no layer, for an unknown cause. So the zero of these shifts is unsure by about that much, and those from the blank were mostly more negative than the measured ones. This layer's mean shift is negative from the blank and positive from the stack with no layer, so the calculation doesn't show which way it moves a threshold.", "threshold_shift_of_all_cells_V": {"mean": -0.254, "standard_error": 0.067, "cells": 128, "mean_from_the_stack_with_no_layer": 0.01}, "r2SCAN": {"vacuum_step_hafnia_less_silica_eV": -0.87, "slab_gap_eV": 4.39, "highest_filled_state_shares": {"Si": 0.0, "O": 0.96, "Hf": 0.04, "Zr": 0.0, "La": 0.0}, "lowest_empty_state_shares": {"Si": 0.02, "O": 0.4, "Hf": 0.11, "Zr": 0.31, "La": 0.16}, "threshold_shift_V": -1.152, "largest_force_left_eV_per_angstrom": 0.832, "dopants": {"La": {"effective_coordination_number": 4.65, "oxygen_bond_angstrom": 2.412, "share_of_its_oxygens_on_Si": 0.18, "share_of_its_oxygens_on_Hf": 0.45}, "Zr": {"effective_coordination_number": 5.25, "oxygen_bond_angstrom": 2.087, "share_of_its_oxygens_on_Si": 0.35, "share_of_its_oxygens_on_Hf": 0.35}}, "Si_O_Si_bridges": 44, "oxygens_on_one_Si": 8, "O_O_bonds": 0}, "structure_from_the_learned_potentials": {"cell_angstrom": [10.5, 10.5, 29.0], "elements": "Si O Si O Si O Si Si O O O Si O Si O O O Si O O O O Si O Si O O O O Si O O O O O O Si Si Si Si Si O O O O O Si O O O O O O O O O Si O O O Si Si O O O Si O Si O O Si Si O O Hf Hf O O Hf O Hf O O O O Hf Hf O Hf O Hf O O Hf O O O O O Hf O Hf O O O O Hf O O O O Hf O O Hf O O Hf Hf O O Hf O Hf Hf O Hf O O O Hf O O O Hf O O O O O O Hf Hf O O Zr O O Zr Zr O Zr O O O O La O O Zr Zr La O O O O O", "tags": "01010000111111011111110110011001001011101000011110000010000101001101001012122112212112211222111221112121111122121111221112221212122122122212122211111111111111111111111", "positions_angstrom": [[3.743, 9.258, 7.138], [4.924, 3.94, 10.745], [0.996, 9.025, 6.296], [4.149, 1.523, 10.882], [5.669, 6.847, 7.304], [3.729, 0.395, 7.351], [1.188, 6.043, 5.977], [9.689, 3.949, 5.746], [8.254, 9.548, 12.71], [1.205, 10.112, 13.061], [0.543, 2.904, 11.626], [8.698, 1.272, 9.189], [1.805, 7.093, 9.856], [1.378, 3.941, 10.694], [6.398, 7.084, 8.729], [7.795, 7.205, 13.5], [2.402, 0.433, 15.439], [5.505, 5.298, 11.392], [0.267, 4.61, 9.758], [8.455, 0.114, 10.318], [5.891, 5.256, 12.965], [4.274, 1.403, 13.643], [3.985, 4.706, 6.098], [8.715, 1.593, 12.415], [4.636, 0.732, 12.211], [5.349, 4.508, 5.173], [6.988, 3.467, 7.006], [8.944, 2.623, 10.044], [3.765, 9.852, 12.133], [10.188, 5.199, 8.411], [9.614, 4.097, 7.373], [10.492, 4.226, 16.55], [8.946, 6.193, 8.696], [3.477, 3.138, 6.337], [2.023, 5.139, 11.598], [4.702, 2.614, 8.418], [3.577, 1.61, 15.144], [8.603, 7.998, 12.315], [4.115, 2.824, 9.934], [4.295, 1.884, 7.034], [9.39, 2.834, 11.601], [2.595, 9.152, 5.989], [4.532, 5.652, 7.349], [8.241, 4.316, 5.04], [0.747, 9.041, 7.907], [2.543, 3.258, 9.812], [2.638, 6.582, 11.16], [8.14, 7.716, 10.763], [10.173, 7.72, 12.448], [8.18, 1.117, 6.002], [0.695, 7.567, 5.63], [9.844, 1.242, 8.011], [0.072, 10.287, 5.808], [0.232, 5.026, 5.159], [1.642, 9.593, 10.458], [2.716, 5.594, 5.573], [6.854, 4.629, 5.855], [5.634, 1.477, 6.222], [7.288, 1.22, 8.413], [4.692, 1.312, 16.284], [9.772, 1.103, 6.36], [7.859, 0.338, 11.833], [5.046, 8.304, 6.801], [3.22, 8.6, 8.531], [6.898, 5.507, 10.569], [7.656, 6.619, 9.66], [6.85, 6.189, 6.365], [1.746, 8.595, 9.174], [0.929, 5.877, 7.588], [10.278, 2.436, 5.562], [2.194, 9.43, 12.004], [7.044, 1.832, 6.917], [6.951, 8.273, 20.028], [3.067, 3.011, 21.947], [5.467, 1.271, 18.178], [1.818, 6.502, 23.533], [5.922, 4.757, 23.957], [6.978, 4.652, 19.565], [2.863, 10.063, 19.882], [0.672, 4.753, 23.96], [1.819, 3.005, 23.533], [1.499, 3.003, 18.504], [8.316, 3.004, 21.948], [6.876, 1.206, 19.907], [9.702, 6.54, 18.339], [9.73, 8.253, 22.429], [7.068, 3.005, 23.534], [5.334, 5.106, 16.193], [3.047, 3.013, 19.828], [0.674, 8.253, 23.954], [4.481, 8.257, 22.429], [5.596, 10.006, 22.144], [4.127, 4.783, 20.342], [5.491, 4.953, 18.096], [8.531, 0.719, 15.367], [0.674, 1.255, 23.956], [8.316, 6.508, 21.947], [9.46, 1.15, 20.235], [1.814, 7.628, 17.458], [5.49, 8.266, 18.501], [3.115, 4.758, 23.906], [8.129, 6.527, 19.734], [0.344, 6.501, 22.144], [9.42, 2.911, 18.395], [9.354, 9.746, 18.18], [4.121, 9.974, 18.271], [8.045, 9.976, 19.777], [9.464, 8.242, 20.298], [0.346, 3.005, 22.143], [3.065, 10.004, 21.946], [4.266, 6.518, 18.387], [9.731, 4.753, 22.43], [6.849, 6.724, 18.078], [7.95, 3.93, 15.196], [0.377, 1.289, 18.68], [10.061, 5.698, 14.303], [8.366, 1.258, 23.905], [1.817, 10.003, 23.531], [0.316, 8.314, 18.633], [1.759, 1.237, 20.198], [6.719, 9.932, 17.998], [9.731, 1.256, 22.43], [5.923, 1.255, 23.959], [7.067, 6.506, 23.532], [7.967, 2.899, 19.797], [3.116, 8.255, 23.904], [2.973, 6.596, 19.905], [3.115, 1.257, 23.899], [4.277, 8.332, 20.271], [8.362, 4.756, 23.902], [4.481, 4.756, 22.43], [9.419, 4.722, 20.257], [8.366, 8.256, 23.906], [8.315, 10.007, 21.948], [0.112, 4.636, 18.537], [5.595, 3.006, 22.145], [3.066, 6.506, 21.947], [5.924, 8.258, 23.956], [1.504, 10.078, 18.242], [0.342, 10.004, 22.144], [10.296, 8.936, 15.257], [4.483, 1.255, 22.428], [7.069, 10.006, 23.534], [5.595, 6.507, 22.142], [4.812, 8.283, 16.436], [8.785, 2.538, 16.313], [1.704, 8.261, 20.103], [2.299, 7.752, 12.287], [0.339, 0.518, 14.781], [0.795, 7.401, 14.109], [10.478, 2.455, 14.333], [8.102, 5.168, 13.71], [2.765, 3.013, 15.136], [4.246, 1.274, 20.158], [2.598, 8.215, 14.85], [0.086, 1.316, 16.678], [4.345, 6.429, 14.764], [4.5, 3.126, 18.381], [7.104, 2.458, 17.66], [2.917, 9.103, 16.557], [1.026, 4.102, 14.894], [8.084, 9.227, 16.038], [4.269, 6.413, 11.156], [2.127, 5.754, 14.449], [8.799, 4.2, 12.173], [6.25, 0.534, 12.008], [1.637, 5.216, 19.625]]}, "structure_after_r2SCAN": {"cell_angstrom": [10.5, 10.5, 29.0], "elements": "Si O Si O Si O Si Si O O O Si O Si O O O Si O O O O Si O Si O O O O Si O O O O O O Si Si Si Si Si O O O O O Si O O O O O O O O O Si O O O Si Si O O O Si O Si O O Si Si O O Hf Hf O O Hf O Hf O O O O Hf Hf O Hf O Hf O O Hf O O O O O Hf O Hf O O O O Hf O O O O Hf O O Hf O O Hf Hf O O Hf O Hf Hf O Hf O O O Hf O O O Hf O O O O O O Hf Hf O O Zr O O Zr Zr O Zr O O O O La O O Zr Zr La O O O O O", "tags": "01010000111111011111110110011001001011101000011110000010000101001101001012122112212112211222111221112121111122121111221112221212122122122212122211111111111111111111111", "positions_angstrom": [[3.743, 9.258, 7.138], [4.855, 3.665, 10.882], [0.996, 9.025, 6.296], [4.301, 1.192, 10.676], [5.669, 6.847, 7.304], [3.729, 0.395, 7.351], [1.188, 6.043, 5.977], [9.689, 3.949, 5.746], [8.522, 9.332, 12.601], [1.364, 9.78, 12.973], [0.448, 2.94, 11.732], [8.708, 1.215, 9.173], [1.819, 6.975, 9.72], [1.347, 3.782, 10.653], [6.398, 7.084, 8.729], [7.987, 7.084, 13.658], [2.743, -0.003, 15.196], [5.528, 5.098, 11.194], [0.284, 4.478, 9.688], [8.587, -0.036, 10.208], [5.963, 5.262, 12.743], [4.497, 1.115, 13.411], [3.985, 4.706, 6.098], [8.671, 1.424, 12.358], [4.795, 0.401, 12.002], [5.349, 4.508, 5.173], [6.988, 3.467, 7.006], [8.946, 2.54, 10.058], [3.905, 9.538, 11.958], [10.188, 5.199, 8.411], [9.614, 4.097, 7.373], [10.857, 3.799, 16.241], [8.946, 6.193, 8.696], [3.477, 3.138, 6.337], [2.088, 4.989, 11.441], [4.702, 2.614, 8.418], [3.8, 1.253, 14.913], [8.715, 7.733, 12.325], [4.104, 2.607, 9.944], [4.295, 1.884, 7.034], [9.286, 2.744, 11.634], [2.595, 9.152, 5.989], [4.532, 5.652, 7.349], [8.241, 4.316, 5.04], [0.747, 9.041, 7.907], [2.49, 2.926, 9.894], [2.713, 6.395, 10.948], [7.994, 7.387, 10.898], [10.265, 7.368, 12.303], [8.18, 1.117, 6.002], [0.695, 7.567, 5.63], [9.844, 1.242, 8.011], [0.072, 10.287, 5.808], [0.232, 5.026, 5.159], [1.652, 9.446, 10.438], [2.716, 5.594, 5.573], [6.854, 4.629, 5.855], [5.634, 1.477, 6.222], [7.288, 1.22, 8.413], [4.957, 1.008, 16.026], [9.772, 1.103, 6.36], [8.0, 0.087, 11.736], [5.046, 8.304, 6.801], [3.22, 8.6, 8.531], [6.831, 5.176, 10.231], [7.605, 6.461, 9.626], [6.85, 6.189, 6.365], [1.74, 8.511, 9.128], [0.929, 5.877, 7.588], [10.278, 2.436, 5.562], [2.333, 9.155, 11.898], [7.044, 1.832, 6.917], [7.399, 7.876, 19.688], [3.508, 2.638, 21.587], [5.83, 0.947, 17.899], [2.259, 6.13, 23.173], [6.362, 4.384, 23.597], [7.483, 4.373, 19.153], [3.313, 9.669, 19.551], [1.112, 4.381, 23.6], [2.259, 2.632, 23.173], [1.907, 2.565, 18.167], [8.757, 2.632, 21.587], [7.307, 0.846, 19.553], [10.294, 6.15, 18.005], [10.171, 7.88, 22.069], [7.509, 2.632, 23.174], [6.272, 4.919, 15.592], [3.468, 2.762, 19.46], [1.115, 7.881, 23.593], [4.921, 7.884, 22.069], [6.036, 9.634, 21.784], [4.563, 4.42, 20.046], [6.215, 4.47, 17.516], [8.913, 0.168, 15.281], [1.114, 0.883, 23.596], [8.756, 6.135, 21.586], [9.858, 0.806, 19.94], [2.6, 7.165, 17.529], [5.966, 7.846, 18.167], [3.555, 4.386, 23.545], [8.644, 6.18, 19.355], [0.785, 6.129, 21.784], [9.83, 2.48, 18.096], [9.88, 9.419, 17.988], [4.62, 9.585, 17.969], [8.471, 9.615, 19.456], [9.918, 7.834, 19.954], [0.787, 2.633, 21.783], [3.506, 9.632, 21.585], [4.966, 5.965, 18.021], [10.172, 4.38, 22.07], [7.523, 6.499, 17.59], [8.339, 3.414, 15.001], [0.797, 0.847, 18.429], [10.152, 5.33, 14.126], [8.806, 0.886, 23.545], [2.258, 9.631, 23.17], [0.822, 7.916, 18.398], [2.198, 0.812, 19.881], [7.16, 9.569, 17.682], [10.172, 0.883, 22.069], [6.364, 0.882, 23.598], [7.508, 6.133, 23.172], [8.386, 2.548, 19.487], [3.556, 7.882, 23.544], [3.477, 6.204, 19.444], [3.556, 0.884, 23.538], [4.728, 7.901, 19.875], [8.803, 4.384, 23.542], [4.921, 4.384, 22.07], [9.888, 4.342, 19.902], [8.807, 7.883, 23.545], [8.756, 9.634, 21.588], [0.584, 4.192, 18.22], [6.035, 2.633, 21.785], [3.506, 6.133, 21.586], [6.364, 7.885, 23.596], [1.985, 9.652, 17.889], [0.783, 9.632, 21.783], [10.604, 8.387, 15.164], [4.924, 0.882, 22.068], [7.51, 9.633, 23.174], [6.035, 6.135, 21.782], [5.231, 7.924, 16.083], [9.211, 2.053, 16.067], [2.13, 7.904, 19.904], [2.428, 7.49, 12.146], [0.545, 0.011, 14.688], [0.966, 6.954, 13.911], [10.596, 1.935, 14.194], [8.049, 4.942, 13.844], [2.935, 2.629, 14.858], [4.687, 0.959, 19.742], [2.78, 7.755, 14.751], [0.541, 0.931, 16.458], [4.51, 6.082, 14.586], [4.917, 2.884, 17.982], [7.411, 2.269, 17.396], [3.368, 8.775, 16.326], [1.164, 3.658, 14.494], [8.323, 8.581, 15.793], [4.323, 6.2, 10.823], [2.277, 5.329, 14.176], [8.573, 4.059, 12.183], [6.383, 0.108, 11.822], [2.176, 4.72, 19.276]]}, "run_times": ["melt and quench of 2 cells with the learned potential PET-MAD, 64 runs (167 atoms): 2,457 to 5,868 s each on 4 vCPUs (AMD EPYC, Intel Xeon).", "r²SCAN relaxation, 128 runs (167 atoms): 83 to 925 s each on 16 vCPUs (AMD EPYC, Intel Xeon).", "HSE06 single point, 4 runs (167 atoms): 431 to 597 s each on 16 vCPUs (AMD EPYC)."]}